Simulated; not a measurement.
{"formula": "LaAu3Te3", "space_group": "R-3", "property": "plasma frequency and Fermi velocity", "method": {"name": "r²SCAN+rVV10", "program": "The DFT code and BoltzTraP2 26.3.1", "known_error": "In our tests on 28 metals, its plasma frequencies missed the measured ones by 13% in the median and were mostly too high, most of all in the magnets Fe and FeSn, at 1.7 and 2.6 times the measured."}, "notes": ["BoltzTraP2 interpolated the bands from 16144 irreducible k-points. The sums over the Fermi surface are at 300 K, without spin–orbit coupling. The plasma frequency is Drude's, unscreened. All electrons are taken to have one mean free path λ, which isn't calculated. Correlations that make electrons heavier are left out."], "caution": "Some of these results are doubtful; see the notes after them.", "values": {"plasma_frequency_eV": 0.66, "rms_fermi_velocity_1e5_m_per_s": 4.64, "resistivity_times_mean_free_path_1e-16_ohm_m2": 615, "lowest_plasma_frequency_eV": 0.2, "highest_plasma_frequency_eV": 0.79, "resistivity_times_mean_free_path_along_best_axis_1e-16_ohm_m2": 437, "resistivity_times_mean_free_path_along_worst_axis_1e-16_ohm_m2": null}, "structure": {"cell": {"a": 8.002, "c": 21.762}, "sites": [["La", "6c", 0, 0, 0.1666], ["Au", "18f", 0.0026, 0.3655, 0.6023], ["Te", "18f", 0.0011, 0.3103, 0.4163]], "relaxed_in": "r²SCAN+rVV10", "starting_structure": "a calculated one from the Alexandria database"}, "ground_state": {"method": "r²SCAN+rVV10", "program": "dft", "energy_above_hull_meV_per_atom": 146, "magnetic_order": "none"}, "notes_on_the_results": {"notes": ["The plasma frequency is 0.79 eV in the ab plane and 0.20 along c, with a root mean square of 0.66. On their own k-mesh, these sums have 0.022 states per eV and atom at the Fermi level.", "The resistivity times λ is 437 × 10⁻¹⁶ Ω m² in the ab plane and 3400 along c, with a harmonic mean of 615. A product of over 999 isn't given as a value, since it is only rough, and the k-mesh's noise can make it far too low.", "In this method it has few carriers, whose number rests on a slight overlap of the bands, so these figures are only rough."]}, "run_times": {"this_property": ["r²SCAN+rVV10 single point with band energies, 33 runs (14 atoms, 5×5×5 k-mesh): from 14 s (bands at 40 k-points) to 2.5 min (bands at 1,077 k-points) on 16 vCPUs, summing to 46 min.", "BoltzTraP2, band interpolation and Boltzmann transport, 5 runs (14 atoms, 4 bands): from 2 s (40 irreducible k-points) to 22 s (2,036 irreducible k-points) on 4 vCPUs (AMD EPYC), summing to 32 s.", "BoltzTraP2, band interpolation and Boltzmann transport, 2 runs (14 atoms, 4 bands): 1.7 min (6,001 irreducible k-points) and 20 min (16,144 irreducible k-points) on 32 vCPUs.", "Together these used 24 vCPU-hours."]}}